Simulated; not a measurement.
{"formula": "MnSn", "space_group": "P6/mmm", "property": "surface energy and work function", "of": {"face": "(1 0 -1 0)", "terminations": ["MnSn, with Sn at 1.66 Å beneath it as cut", "Sn, with 2 Mn at 0.79 Å beneath it as cut"]}, "method": {"name": "r²SCAN on a slab", "program": "dft", "known_error": "In our r²SCAN tests on four faces of Fe and Ni, work functions were 0.25 to 1.0 eV too low, and Fe's mean surface energy matched measurement; other magnets' are untested."}, "notes": ["The slab was started in the crystal's magnetic order, and no other was tried at the face.", "The surface stress is rough: in our test on one face of a metal, it went from 0.8 to 1.9 N/m with the mesh and the thickness.", "The moments are sizes, for each element's outermost atoms, however deep those lie. Each is within a sphere whose radius is about 0.4 of its atom's shortest bond, so a change in that bond at the face changes the value by that alone.", "The cut breaks 15.8 Mn–Sn (2.72 to 2.79 Å), 7.9 Mn–Mn (2.77 Å) and 4.0 Sn–Sn (3.23 Å) bonds per nm², for the two new faces together.", "The slab's two sides differ, so its energy and stress are their means, and any pair of numbers is in the order of the terminations.", "The slab is bare and stoichiometric. A learned potential (PET-OMat) chose its cut and starting positions, from which r²SCAN relaxed it, with its middle held. A reconstruction may have been missed, and no other thickness was tried.", "The values leave out spin–orbit coupling.", "The remaining notes are on the crystal's structure and ground state.", "r²SCAN puts grey tin, the reference for Sn, about 0.1 eV per atom too far below white tin, the metal (against the real difference in Mehl et al., arXiv:2010.07168). So a metal's formation energy can be about 0.1 eV too high for each Sn atom, as our fit to measured intermetallics also finds, with a wide scatter. That changes its energy above the hull only where elemental Sn is a competing phase.", "r²SCAN can give a metal moments that are too large, or that the real one lacks, and can choose the wrong order.", "r²SCAN's large moments on Mn made several metals' volumes over 5% too large in our tests."], "caution": "The crystal's structure or ground state is in some doubt; see the notes after the results.", "values": {"mean_surface_energy_J_per_m2": 0.96, "work_function_eV": [4.24, 4.08], "mean_tensile_surface_stress_averaged_over_directions_N_per_m": 0.0, "outer_atoms_move_out_from_slab_middle_A": [{"Sn": 0.01, "Mn": 0.1}, {"Sn": -0.04}], "moment_within_spheres_of_topmost_atoms_μB": [{"Mn": 4.13}, {"Mn": 3.7}], "their_moment_within_spheres_in_the_crystal_μB": [{"Mn": 3.54}, {"Mn": 3.36}]}, "structure": {"cell": {"a": 5.524, "c": 4.559}, "sites": [["Mn", "3f", 0.5, 0, 0], ["Sn", "1a", 0, 0, 0], ["Sn", "2d", "1/3", "2/3", 0.5]], "relaxed_in": "r²SCAN", "starting_structure": "a calculated one from the Open Quantum Materials Database", "slab": {"atoms": 24, "thickness_A": 19.1, "surface_cell": {"a": 4.56, "b": 5.54, "gamma": 90.0}}}, "ground_state": {"method": "r²SCAN", "program": "dft", "energy_above_hull_meV_per_atom": 10, "magnetic_order": "antiferromagnetic"}, "notes_on_the_results": {"notes": ["Another cut of this face gives 0.98 J/m², as the mean of its two sides.", "The remaining notes are on the crystal's structure and ground state.", "In its magnetic order, a distortion strains the crystal by up to 0.3% and shifts atoms by up to 0.05 Å, which is averaged out in the structure that is given."]}, "run_times": {"this_property": ["The learned potential PET-OMat, first guess at the structure, which DFT may not use (12 atoms): 8 s on 4 vCPUs (AMD EPYC).", "The learned potential PET-OMat, screening and relaxations of candidate slabs, 3 runs (at most 96 atoms): from 60 s (1 face) to 2.8 min (12 faces) on 16 vCPUs (AMD EPYC), summing to 5.2 min.", "r²SCAN relaxation in a fixed cell (36 atoms, 28 k-points, spin-polarised, cell with vacuum, 7 steps): 7 s on one H100 GPU.", "r²SCAN relaxation in a fixed cell (24 atoms, 56 k-points, spin-polarised, cell with vacuum, 5 steps): 2.5 min on 4 vCPUs (AMD EPYC 9R45).", "r²SCAN single point (36 atoms, 60 k-points, spin-polarised, cell with vacuum): 3.0 min on 16 vCPUs (Intel Xeon 6975P-C).", "r²SCAN single point, 3 runs (spin-polarised): from 69 s (12 atoms, 840 k-points) to 3.8 min (24 atoms, 120 k-points, cell with vacuum) on 4 vCPUs, summing to 6.3 min.", "r²SCAN relaxation in a fixed cell, 3 runs (48 atoms, spin-polarised, cell with vacuum): from 2.7 min (28 k-points, 4 steps) to 3.6 min (24 k-points, 6 steps) on 16 vCPUs (AMD EPYC), summing to 9.2 min.", "r²SCAN single point, 5 runs (spin-polarised): from 68 s (12 atoms, 960 k-points) to 4.4 min (48 atoms, 48 k-points, cell with vacuum) on 16 vCPUs (AMD EPYC), summing to 14 min.", "Together these used 9.0 vCPU-hours and 7 s of an H100.", "These runs were for 5 cuts of its faces together."]}}